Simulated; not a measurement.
{"formula": "BiNF3", "space_group": "C2/c", "property": "orbital make-up of the electronic states", "method": {"name": "r²SCAN, with Löwdin's projections of the states", "program": "our DFT code", "known_error": "In our tests on 61 crystals, our DFT code and VASP agreed within 0.05 eV on a centre and 1 point on a share nine times in ten, but another choice of orbitals often changes a share by 10 to 60% of itself, and typically moves a centre by 0.1 eV, or by 0.3 for an early metal's d and 0.7 for a metal's p."}, "notes": ["Our DFT code projects the states on free atoms' orbitals, made orthogonal by Löwdin's method, and our own script averages over energy, so counts and shares are approximate.", "A shell's centre is the mean energy of the middle 80% of its filled states, over all its element's atoms, and its marks are the means around their 10% and 90% points. Its count includes its share of the bonds, so a formally empty shell has one too.", "What a shell has below the lowest energy that is counted, as in the 2s bands of N, O and F, is left out, so its count can be short.", "Energies are from the valence-band top, and states are counted down to −12 eV, or −17 for Bi 6s. A shell may have gaps between its marks, so its centre is a mean and needn't be a level. Weight in a distant band can pull a mark far out, and the centre too.", "The shares of the highest filled and the lowest empty state are means over any states that are degenerate with them. Those within 0.3 eV can differ, since a flatter band nearby can outweigh that state.", "The rest of the states lies in shells that aren't named, such as most elements' outer s, or in no orbital, as between the atoms.", "These states are calculated without spin–orbit coupling, which would split Bi 6p.", "The remaining notes are on the crystal's structure and ground state.", "Without spin–orbit coupling, the gap in r²SCAN of a compound of Pb, Bi or Po can be far wider than the real one, as it is in PbTe and Bi₂Te₃.", "With spin–orbit coupling a gap in r²SCAN is usually too narrow, so it needn't be nearer the real one than the gap without."], "caution": "The crystal's structure or ground state is in some doubt; see the notes after the results.", "structure": {"cell": {"a": 12.128, "b": 11.045, "c": 5.247, "beta": 103.87}, "sites": [["Bi", "8f", 0.1541, 0.1196, 0.5312], ["N", "4e", 0, 0.5629, 0.25], ["N", "4e", 0, 0.6618, 0.25], ["F", "8f", 0.0755, 0.082, 0.0987], ["F", "8f", 0.182, 0.2842, 0.2948], ["F", "8f", 0.2591, -0.0016, 0.8882]], "relaxed_in": "r²SCAN", "starting_structure": "a calculated one from the Alexandria database"}, "values": {"filled_shells": {"Bi 6s": {"electrons_per_atom": 1.8, "centre_eV": -6.85, "lower_mark_eV": -8.9, "upper_mark_eV": -0.4}, "Bi 6p": {"electrons_per_atom": 1.0, "centre_eV": -3.26, "lower_mark_eV": -4.1, "upper_mark_eV": -1.0}, "N 2p": {"electrons_per_atom": 3.0, "centre_eV": -3.66, "lower_mark_eV": -5.5, "upper_mark_eV": -2.4}, "F 2p": {"electrons_per_atom": 5.6, "centre_eV": -2.12, "lower_mark_eV": -4.0, "upper_mark_eV": -0.9}}, "shares_within_0.3_eV_of_the_valence_band_top_percent": {"F 2p": 71, "Bi 6s": 22, "Bi 6p": 5, "the rest": 1}, "shares_within_0.3_eV_of_the_conduction_band_bottom_percent": {"Bi 6p": 50, "N 2p": 31, "F 2p": 9, "Bi 6s": 1, "the rest": 9}, "shares_of_the_highest_filled_state_percent": {"F 2p": 70, "Bi 6s": 24, "Bi 6p": 5, "the rest": 1}, "shares_of_the_lowest_empty_state_percent": {"Bi 6p": 66, "N 2p": 12, "F 2p": 10, "Bi 6s": 1, "the rest": 11}}, "ground_state": {"method": "r²SCAN", "program": "our DFT code", "energy_above_hull_meV_per_atom": 104, "magnetic_order": "none"}, "notes_on_the_results": {"notes": ["The remaining notes are on the crystal's structure and ground state.", "The crystal's relaxation moved far from the starting structure."]}, "run_times": {"this_property": ["Our DFT code, r²SCAN single point with density of states (20 atoms, 45 k-points, 539-point k-mesh for the density of states): 32 s on 16 vCPUs (AMD EPYC)."]}}